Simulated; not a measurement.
{"material": "BaIr2B2", "space_group": "I4/mmm (139)", "method": "Plane-wave PAW DFT in our DFT code, on a perfect, fully ordered crystal, which may really be disordered, or stable only at another pressure or temperature. The main method, r²SCAN, relaxed it at 0 K within its space group, and searched its primitive cell for a lower electronic or magnetic state. Its Fermi surface is in r²SCAN, PBEsol, LAK (the meta-GGA of Lebeda, Aschebrock and Kümmel), HSE06 and r²SCAN with spin–orbit coupling, all from that structure and any moments, with no further search. Spin–orbit coupling is left out unless it's named. The interpolated bands were cut into sheets at a row of energies, for a thermal mean at 295 K, and Chambers's formula was summed over the electrons' semiclassical orbits on them, without magnetic breakdown. Except in any section on phonons, the scattering isn't calculated. Every state is assumed to have either the same mean free path λ or the same relaxation time, whose size then cancels from the weak-field Hall coefficient.", "definitions": "The Hall tensor R is that of E = (R B) × J, and is negative for electrons. Its mean is a third of its trace. The Hall density is 1/|eR|, from that mean, and counts the carriers only for a single round pocket. ρλ is the resistivity times an equal path, and its mean is that of the mean conductivity. The Hall mobility is the size of the mean R over the mean resistivity, so in an anisotropic metal it mixes directions. It's left out where the anisotropy is extreme, or puts it above the mobility for every choice of axes. The ballistic conductance is per area of the named plane. x lies along a, y in the plane of a and b, and z at right angles to both.", "tests": "Our tests, as shares of a Hall tensor's largest component (or of 0.5e-10 m³/C, if that is more), for assumed scattering: in the main method, finer meshes and sheets moved about 4,000 metals' tensors at 0 K by a median 0.3%, about one in 100 by over 10%, and the worst by 56%. Our own sum over the triangles stands in for the orbits where the usual sheets failed, where ρλ differs over tenfold between directions, or where the tensors at 0 and 295 K lie very far apart. In PBEsol, VASP with BoltzTraP2 repeated 131 cells of up to 8 atoms within a median 2.5% for equal paths and 5% for equal times, though a tenth were over about 20% off, and the worst 73%. The finer settings moved the mean transverse magnetoresistance at 100 T nm by a median 0.3% of itself and up to 20%, where it's over 0.001%. HSE06's k-mesh is twice as coarse as the others', and neither it nor the phonons' meshes were tested.", "lab_check": "Our Hall coefficients missed their lab check, which was fixed beforehand for equal paths. In 15 nonmagnetic compounds at room temperature, two of them silicides and none an aluminide, the main method's differed from the measured ones by a median 59%, with one sign wrong, and 5 of 14 elements' signs were wrong too. For equal times the compounds' differed by 57%, with no sign wrong. With the phonons' own scattering they differed by 39%, with no sign wrong, in the 14 that gave a value. Most of the measurements are of films or were read off figures, and three doubtful ones were left out. Other studies of three of our worst misses, which we looked for only afterwards, differ from those used by up to tenfold and lie nearer to ours, so these figures may overstate our errors up to twofold.", "doubts": ["Some of these results are doubtful; see the notes after them."], "with_the_phonons'_scattering": "Its phonons weren't calculated, so its stability is unchecked too.", "Hall_coefficient_at_295_K_for_assumed_scattering_1e-10_m3_C": {"r²SCAN": {"equal_mean_free_paths": {"field along a": -9.06, "field along c": 13.3, "mean": -1.62}, "equal_relaxation_times": {"field along a": -10.3, "field along c": 10.1, "mean": -3.47}}, "PBEsol": {"equal_mean_free_paths": {"field along a": -7.58, "field along c": 13.2, "mean": -0.658}, "equal_relaxation_times": {"field along a": -9.22, "field along c": 10.8, "mean": -2.56}}, "LAK": {"equal_mean_free_paths": {"field along a": -9.63, "field along c": 12.7, "mean": -2.19}, "equal_relaxation_times": {"field along a": -10.4, "field along c": 9.97, "mean": -3.63}}, "HSE06": {"equal_mean_free_paths": {"field along a": -13.1, "field along c": 14.4, "mean": -3.92}, "equal_relaxation_times": {"field along a": -13.8, "field along c": 9.26, "mean": -6.12}}, "r²SCAN with spin–orbit coupling": {"equal_mean_free_paths": {"field along a": -9.01, "field along c": 13.6, "mean": -1.49}, "equal_relaxation_times": {"field along a": -10.6, "field along c": 9.62, "mean": -3.86}}}, "its_mean_for_equal_paths": {"sign": "All 5 methods with a value have it negative, though they share that assumption.", "range_across_methods_1e-10_m3_C": 3.26, "as_percent_of_their_mean_size": 170.0}, "from_that_mean": {"r²SCAN": {"sign": "as of electrons", "Hall_density_1e22_per_cm3": 3.86, "Hall_density_per_atom": 0.686, "Hall_mobility_for_each_nm_of_path_cm2_V_s": 0.593}, "LAK": {"sign": "as of electrons", "Hall_density_1e22_per_cm3": 2.85, "Hall_density_per_atom": 0.505, "Hall_mobility_for_each_nm_of_path_cm2_V_s": 0.818}, "HSE06": {"sign": "as of electrons", "Hall_density_1e22_per_cm3": 1.59, "Hall_density_per_atom": 0.283, "Hall_mobility_for_each_nm_of_path_cm2_V_s": 1.21}, "r²SCAN with spin–orbit coupling": {"sign": "as of electrons", "Hall_density_1e22_per_cm3": 4.2, "Hall_density_per_atom": 0.746, "Hall_mobility_for_each_nm_of_path_cm2_V_s": 0.521}}, "by_band_in_r²SCAN_for_equal_paths": {"about": "The bands near the Fermi level, upwards in energy, but for those with next to no part. Two that a screw axis sticks together on a face of the zone count as one.", "bands": [{"percent_of_the_conductivity": 4.8, "part_of_the_mean_Hall_coefficient_1e-10_m3_C": 1.37}, {"percent_of_the_conductivity": 54.7, "part_of_the_mean_Hall_coefficient_1e-10_m3_C": 6.7}, {"percent_of_the_conductivity": 40.5, "part_of_the_mean_Hall_coefficient_1e-10_m3_C": -9.69}]}, "magnetoresistance": {"about": "The rise of the resistivity in a field, in % and to no finer than 0.001, for equal paths. It depends only on the field times the path. A mean is over fields and currents along x, y and z. These values have no lab check.", "transverse_mean": {"r²SCAN": {"100 T nm": 1.4, "1000 T nm": 48.0}, "PBEsol": {"100 T nm": 1.4, "1000 T nm": 50.0}, "LAK": {"100 T nm": 1.3, "1000 T nm": 49.0}, "HSE06": {"100 T nm": 1.4, "1000 T nm": 46.0}, "r²SCAN with spin–orbit coupling": {"100 T nm": 1.0, "1000 T nm": 43.0}}, "longitudinal_mean": {"r²SCAN": {"100 T nm": 0.39, "1000 T nm": 9.9}, "PBEsol": {"100 T nm": 0.41, "1000 T nm": 10.0}, "LAK": {"100 T nm": 0.39, "1000 T nm": 9.9}, "HSE06": {"100 T nm": 0.46, "1000 T nm": 11.0}, "r²SCAN with spin–orbit coupling": {"100 T nm": 0.3, "1000 T nm": 9.2}}, "in_r²SCAN_at_100_T_nm": {"field along x": {"current along x": 0.34, "current along y": 0.86, "current along z": 0.91}, "field along y": {"current along x": 0.86, "current along y": 0.34, "current along z": 0.91}, "field along z": {"current along x": 2.5, "current along y": 2.5, "current along z": 0.51}}}, "Fermi_surface": {"r²SCAN": {"rho_lambda_1e-16_ohm_m2": {"along a": 23.1, "along c": 42.5, "mean": 27.3}, "mean_speed_1e5_m_s": 5.86, "ballistic_conductance_1e15_S_m2": {"(001)": 0.201, "(100)": 0.291, "(110)": 0.312, "(101)": 0.286, "(111)": 0.307}}, "PBEsol": {"rho_lambda_1e-16_ohm_m2": {"along a": 22.6, "along c": 39.1, "mean": 26.3}, "mean_speed_1e5_m_s": 5.5, "ballistic_conductance_1e15_S_m2": {"(001)": 0.213, "(100)": 0.301, "(110)": 0.319, "(101)": 0.296, "(111)": 0.315}}, "LAK": {"rho_lambda_1e-16_ohm_m2": {"along a": 22.8, "along c": 41.1, "mean": 26.8}, "mean_speed_1e5_m_s": 5.83, "ballistic_conductance_1e15_S_m2": {"(001)": 0.208, "(100)": 0.294, "(110)": 0.317, "(101)": 0.29, "(111)": 0.313}}, "HSE06": {"rho_lambda_1e-16_ohm_m2": {"along a": 27.4, "along c": 50.9, "mean": 32.4}, "mean_speed_1e5_m_s": 6.72, "ballistic_conductance_1e15_S_m2": {"(001)": 0.169, "(100)": 0.24, "(110)": 0.266, "(101)": 0.237, "(111)": 0.262}}, "r²SCAN with spin–orbit coupling": {"rho_lambda_1e-16_ohm_m2": {"along a": 24.1, "along c": 45.3, "mean": 28.6}, "mean_speed_1e5_m_s": 5.73, "ballistic_conductance_1e15_S_m2": {"(001)": 0.19, "(100)": 0.276, "(110)": 0.301, "(101)": 0.271, "(111)": 0.296}}}, "at_0_K": {"Hall_coefficient_1e-10_m3_C": {"r²SCAN": {"equal_mean_free_paths": {"field along a": -9.72, "field along c": 12.8, "mean": -2.2}, "equal_relaxation_times": {"field along a": -10.4, "field along c": 9.97, "mean": -3.61}}}, "largest_change_of_a_component_with_finer_meshes_and_sheets_in_r²SCAN": {"equal_mean_free_paths": {"1e-10_m3_C": 0.01, "percent_of_the_largest_component": 0.1}, "equal_relaxation_times": {"1e-10_m3_C": 0.012, "percent_of_the_largest_component": 0.1}}}, "copper_calculated_likewise": {"Hall_coefficient_at_295_K_1e-10_m3_C": {"with_the_phonons'_scattering": {"r²SCAN": -0.399, "PBEsol": -0.389, "RPBE": -0.477}, "equal_mean_free_paths": {"r²SCAN": -0.357, "PBEsol": -0.358, "LAK": -0.35, "HSE06": -0.375}, "equal_relaxation_times": {"r²SCAN": -0.452, "PBEsol": -0.453, "LAK": -0.444, "HSE06": -0.472}}, "transverse_magnetoresistance_at_100_T_nm_percent": {"r²SCAN": 0.027, "PBEsol": 0.027, "LAK": 0.027, "HSE06": 0.028}}, "structure_in_r²SCAN": {"conventional_cell": {"lengths_A": [3.9359, 3.9359, 11.4679], "angles_deg": [90.0, 90.0, 90.0]}, "primitive_vectors_A": [[-1.9679, 1.9679, 5.7339], [1.9679, -1.9679, 5.7339], [1.9679, 1.9679, -5.7339]], "fractional_sites": [["Ba", 0.0, 0.0, 0.0], ["Ir", 0.75, 0.25, 0.5], ["Ir", 0.25, 0.75, 0.5], ["B", 0.3174, 0.3174, 0.0], ["B", 0.6826, 0.6826, 0.0]]}, "notes_on_the_results": {"doubts": ["In r²SCAN its bands' parts of the mean Hall coefficient for equal paths nearly cancel, so unequal scattering could change even its sign."]}, "run_times": ["r²SCAN relaxation of the crystal, with a search for lower electronic states, in our DFT code (5 atoms): 965 s on 32 vCPUs (AMD EPYC 9755).", "r²SCAN Fermi sheets at 295 K, with their orbits in a magnetic field, in our DFT code (5 atoms): 192 s on 16 vCPUs (Intel Xeon).", "r²SCAN Fermi sheets at 0 K, with their orbits in a magnetic field, in our DFT code, 2 runs (5 atoms): 23 to 159 s each on 16 vCPUs (AMD EPYC, Intel Xeon).", "PBEsol Fermi sheets at 295 K, with their orbits in a magnetic field, in our DFT code (5 atoms): 79 s on 16 vCPUs (Intel Xeon).", "LAK Fermi sheets at 295 K, with their orbits in a magnetic field, in our DFT code (5 atoms): 90 s on 16 vCPUs (Intel Xeon).", "HSE06 Fermi sheets at 295 K, with their orbits in a magnetic field, in our DFT code (5 atoms): 77 s on 16 vCPUs (Intel Xeon).", "r²SCAN with spin–orbit coupling Fermi sheets at 295 K, with their orbits in a magnetic field, in our DFT code (5 atoms): 105 s on 16 vCPUs (AMD EPYC)."]}